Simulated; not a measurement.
{"formula": "TlPu2F8", "space_group": "C2/m", "property": "magnetic ground state among collinear orders", "method": {"name": "r²SCAN", "program": "dft", "known_error": "On compounds of Ce, Yb and the actinides in our tests, it told rightly whether a magnet has a net moment or is an antiferromagnet in 29 of 41, and gave moments to 30 of 43 that have no magnetic order."}, "notes": ["The moments are spins alone, and a site's is that within a sphere whose radius is about 0.4 of its atom's shortest bond.", "The values with spin–orbit coupling rest on a further run, with no atom moved and the spins started along c. All the others leave it out. A small change in an actinide's spin doesn't show that the coupling matters little.", "The polarisation is averaged over about 0.1 eV.", "A partly filled 5f shell has several states in r²SCAN, and a calculation can end in one that is up to 0.1 eV per atom above the lowest, with another gap and another ranking of the magnetic orders.", "The moments on plutonium are the spins alone, without the orbital moment, which opposes the spin and is usually as large or larger. The real moments on plutonium, and their order, may be quite different, or they may vanish. With five 5f electrons plutonium's real moment is about 1 μB at most, and with six it is zero, so a larger spin here doesn't mean a larger real moment.", "r²SCAN can give a metal moments that are too large, or that the real one lacks, and can choose the wrong order."], "caution": "Some of these results are doubtful; see the notes after them.", "structure": {"cell": {"a": 7.128, "b": 11.047, "c": 4.434, "beta": 98.46}, "sites": [["Tl", "2a", 0, 0, 0], ["Pu", "4h", 0, 0.3245, 0.5], ["F", "4g", 0, 0.2663, 0], ["F", "4i", 0.3956, 0, 0.2416], ["F", "8j", 0.1909, 0.1487, 0.5756]], "relaxed_in": "r²SCAN", "starting_structure": "a calculated one from the Alexandria database"}, "values": {"magnetic_order": "ferromagnetic", "kind_of_order_is_decided_in_this_method": false, "net_moment_μB_per_formula_unit": 9.0, "magnetisation_T": 0.61, "site_moments_μB": {"Pu": [4.04, 4.01]}, "spin_polarisation_at_fermi_level_percent": 100, "whole_band_gap_of_the_insulating_spin_eV": 4.32, "with_spin_orbit": {"sizes_of_spin_moments_μB": {"Pu": 3.86}, "net_spin_moment_μB_per_formula_unit": 8.68}, "without_it_on_the_same_k_points": {"sizes_of_spin_moments_μB": {"Pu": 4.02}, "net_spin_moment_μB_per_formula_unit": 9.0}, "list_of_orders": [{"order": "spins opposed in half of the Pu–Pu pairs at 3.87 Å, 1/4 at 3.93 Å, half at 4.44 Å and 1/4 at 5.54 Å", "energy_meV_per_magnetic_atom": -2.2}, {"order": "spins opposed in none of the Pu–Pu pairs at 3.87 Å, half at 3.93 Å, half at 4.44 Å and none at 5.54 Å", "energy_meV_per_magnetic_atom": -0.8}, {"order": "spins opposed in none of the Pu–Pu pairs at 3.87 Å, half at 3.93 Å, half at 4.44 Å and all at 5.54 Å", "energy_meV_per_magnetic_atom": -0.1}, {"order": "parallel spins", "energy_meV_per_magnetic_atom": 0}, {"order": "spins opposed in none of the Pu–Pu pairs at 3.87 Å, none at 3.93 Å, all at 4.44 Å and all at 5.54 Å", "energy_meV_per_magnetic_atom": 2.5}]}, "ground_state": {"method": "r²SCAN", "program": "dft", "energy_above_hull_meV_per_atom": 0}, "notes_on_the_results": {"notes": ["By their coarse meshes of k-points, the list's energies can be several meV off.", "The magnetic order is undecided, since an order that lay near or below parallel spins in rougher runs has no final run on this structure. The values are for the lowest that has one. The pairs that F bridges at over 140° are Pu–F–Pu at 4.43 Å (148°).", "This is the lowest state found from 15 collinear starts. The list's distances and energies, per Pu, are from rougher runs with fewer k-points, on the structure to which parallel spins first relaxed. With the two compared states relaxed and with the full k-points, the best other state of short period (spins opposed in all of the pairs at 3.87 Å, all at 3.93 Å, none at 4.44 Å and all at 5.54 Å) lies 5.3 meV per Pu higher. An order that turns over less often, as with two layers up and two down, or unevenly, as with one spin in four, lies closer to parallel spins, at +3.1 meV per Pu with the full k-points, but isn't counted as the best other state. The list leaves out further states, from +1.5 up.", "Parallel spins gain 7.9 meV per Pu by a distortion that changes the crystal's symmetry, to which an opposed order led. Much of that gain may come from another filling of the f orbitals, and not from the atoms' moves.", "A distortion to a lower symmetry shifts atoms by up to 0.03 Å, which is averaged out in the structure that is given.", "Another order, which lay 0.8 meV per Pu below parallel spins in the rougher runs, has no final run on this state's structure. So their lead may be smaller.", "The ground state's Fermi level lies about 0.1 eV above a gap of about 1.0 eV, with 1 electron between them for every 11 atoms. It is a half-metal, with its gap in the minority spin. r²SCAN puts the filled 5f levels of plutonium too high and the empty ones too low, which can close a gap, and then makes its magnetic order and spin polarisation unreliable. Such salts are usually insulators, so the real crystal may well have a gap."]}}